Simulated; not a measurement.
{"formula": "MgGeN2", "space_group": "I-42d", "property": "Seebeck coefficient against doping and temperature", "of": {"carriers": "holes"}, "method": {"name": "Boltzmann equation at a constant relaxation time, on r²SCAN's bands with spin–orbit coupling", "program": "The DFT code and BoltzTraP2 26.3.1", "known_error": "In our only tests with gaps over 1 eV in r²SCAN, on three oxides and TiCoSb, whose gaps reach 2.2 eV, it fell short of all 14 measured coefficients, typically by a third."}, "notes": ["BoltzTraP2 interpolated the bands from 183 k-points that symmetry leaves distinct, and misses further points near the edges by about 1 meV.", "Each mass is that of one parabolic band with as many holes and the same conductivity or Seebeck coefficient.", "The values without an axis are for grains of all orientations side by side.", "While one sign of carrier conducts, the coefficient depends on how the relaxation time changes with energy, and not on its length. The second set of values has scattering in proportion to the density of states, which in doped crystals missed measurements by more, nearly always falling short, and sometimes had the wrong sign.", "Doping only moves the Fermi level in the static crystal's bands, which is crude at 10²¹ per cm³. Phonon drag and polarons are left out, and whether the crystal can be so doped or so heated isn't calculated.", "The remaining notes are on the crystal's structure and ground state.", "The gap in r²SCAN is typically 20 to 30% too narrow, by our tests."], "caution": "Some of these results are doubtful; see the notes after them.", "structure": {"cell": {"a": 4.681, "c": 8.559}, "sites": [["Mg", "4a", 0, 0, 0], ["Ge", "4b", 0, 0, 0.5], ["N", "8d", 0.2889, 0.25, 0.125]], "relaxed_in": "r²SCAN", "starting_structure": "a calculated one from the Alexandria database"}, "values": {"net_doping_per_cm3": [1e+18, 1e+19, 1e+20, 1e+21], "seebeck_coefficient_microvolt_per_K": {"300 K": [594, 402, 246, 130], "600 K": [776, 578, 384, 208], "900 K": [840, 642, 445, 253]}, "seebeck_coefficient_with_scattering_by_density_of_states_microvolt_per_K": {"300 K": [429, 236, 81, 31], "600 K": [604, 407, 218, 79], "900 K": [705, 507, 312, 138]}, "seebeck_coefficient_by_axis_microvolt_per_K": {"a": {"300 K": [625, 431, 262, 130], "600 K": [782, 584, 389, 209], "900 K": [843, 644, 447, 254]}, "c": {"300 K": [555, 365, 221, 129], "600 K": [764, 567, 375, 207], "900 K": [837, 638, 441, 252]}}, "conductivity_over_relaxation_time_1e18_per_ohm_m_s": {"300 K": [0.025, 0.24, 2.2, 19], "600 K": [0.017, 0.17, 1.6, 15], "900 K": [0.012, 0.12, 1.2, 11]}, "conductivity_over_relaxation_time_by_axis_1e18_per_ohm_m_s": {"a": {"300 K": [0.02, 0.2, 2.0, 19], "600 K": [0.016, 0.16, 1.6, 14], "900 K": [0.012, 0.12, 1.2, 11]}, "c": {"300 K": [0.033, 0.31, 2.6, 19], "600 K": [0.018, 0.18, 1.8, 15], "900 K": [0.013, 0.13, 1.3, 12]}}, "fermi_level_below_the_valence_band_top_eV": {"300 K": [-0.09, -0.03, 0.04, 0.13], "600 K": [-0.29, -0.17, -0.05, 0.08], "900 K": [-0.53, -0.35, -0.17, 0.01]}, "conductivity_mass_in_electron_masses": {"300 K": [1.1, 1.2, 1.3, 1.5], "600 K": [1.7, 1.7, 1.7, 1.9], "900 K": [2.3, 2.3, 2.3, 2.5]}, "seebeck_mass_in_electron_masses": {"300 K": [2.2, 2.3, 3.0, 5.0], "600 K": [4.5, 4.5, 4.6, 5.2], "900 K": [4.9, 4.9, 4.9, 5.0]}, "highest_power_factor_over_relaxation_time_1e10_W_per_m_K2_s": {"300 K": 32, "600 K": 64, "900 K": 73}, "doping_at_that_power_factor_per_cm3": {"300 K": 1e+21, "600 K": 1e+21, "900 K": 1e+21}, "seebeck_coefficient_at_that_power_factor_microvolt_per_K": {"300 K": 130, "600 K": 208, "900 K": 253}, "gap_of_these_bands_eV": 3.19}, "ground_state": {"method": "r²SCAN", "program": "dft", "energy_above_hull_meV_per_atom": 27, "magnetic_order": "none"}, "notes_on_the_results": {"notes": ["The bands have a gap of 3.19 eV, against a gap of 3.19 eV without spin–orbit coupling.", "Within 0.3 eV of their top, the valence bands have maxima at Γ (one valley) and at Γ (one valley, shared by 2 bands, 0.16 eV lower).", "The highest power factor is sought among the dopings of 10¹⁷ to 10²¹ per cm³ that give the coefficient the carriers' own sign, and leave the Fermi level within 0.5 eV of the gap. At 300, 600 and 900 K it is still rising at one of those limits.", "The remaining notes are on the crystal's structure and ground state.", "The crystal lies 27 meV per atom above another structure of this formula, one from the Materials Project in space group Pna2_1."]}, "run_times": {"this_property": ["r²SCAN+SOC single point with band energies, 3 runs (8 atoms, 5×5×5 k-mesh): from 10 s (bands at 50 k-points) to 12 s (bands at 104 k-points) on 16 vCPUs (AMD EPYC), summing to 32 s.", "BoltzTraP2, band interpolation and Boltzmann transport (8 atoms, 14 bands, 183 irreducible k-points): 12 s on 4 vCPUs (AMD EPYC).", "BoltzTraP2, band interpolation and search for valleys (8 atoms, 14 bands, 183 irreducible k-points): 5 s on 4 vCPUs (AMD EPYC).", "Together these used 9.7 vCPU-minutes."]}}